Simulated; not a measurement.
{"formula": "Sr2MgBiP", "space_group": "Cmc2_1", "property": "refractive index and optical absorption", "method": {"name": "r²SCAN+rVV10 by independent particles, moved to HSE06's gap, without excitons, local fields, phonons or spin–orbit coupling", "program": "dft", "known_error": "In our tests on 54 crystals with direct gaps over 1.2 eV, it missed the refractive index measured below the gap by 3% on average, while Abbe numbers were about a quarter too high, and absorption near the edge was often only half the measured."}, "notes": ["If p, d or f levels of Bi form a band edge, spin–orbit coupling mixes them, which can brighten a weak or forbidden transition, though not one that parity forbids, and can shrink the spread between polarisations.", "The onsets share the error of HSE06's gap. In our tests on 56 compounds of Tl, Pb or Bi, HSE06 without spin–orbit coupling missed the measured gap by 0.5 eV on average, and was usually too wide.", "Coordinates of k are in the reciprocal axes of the conventional cell.", "The remaining notes are on the crystal's structure and ground state.", "Without spin–orbit coupling, the gap in r²SCAN+rVV10 of a compound of Pb, Bi or Po can be far wider than the real one, as it is in PbTe and Bi₂Te₃.", "With spin–orbit coupling a gap in r²SCAN+rVV10 is usually too narrow, so it needn't be nearer the real one than the gap without."], "caution": "Some of these results are doubtful; see the notes after them.", "structure": {"cell": {"a": 4.61, "b": 17.952, "c": 7.298}, "sites": [["Sr", "4a", 0, 0.0231, 0], ["Sr", "4a", 0, 0.1891, 0.2818], ["Mg", "4a", 0, 0.4083, 0.1444], ["Bi", "4a", 0, 0.1749, 0.7551], ["P", "4a", 0, 0.4454, 0.7905]], "relaxed_in": "r²SCAN+rVV10", "starting_structure": "a calculated one from the Open Quantum Materials Database"}, "values": {"refractive_index_at_long_wavelengths": 2.92, "electronic_permittivity": 8.52, "refractive_index_at_589_nm": 3.58, "refractive_index_at_589_nm_by_polarisation": {"along a": 3.69, "along b": 3.6, "along c": 3.43}, "birefringence_at_long_wavelengths": 0.086, "birefringence_at_589_nm": 0.263, "abbe_number": null, "onset_of_direct_absorption_at_1_per_μm_eV": 1.85, "onset_above_band_gap_eV": 0.51, "onset_of_direct_absorption_at_10_per_μm_eV": 2.44, "direct_absorption_at_589_nm_per_μm": 3.4, "efficiency_of_an_ideal_solar_cell_0.5_μm_thick_by_direct_absorption_percent": 17.6}, "ground_state": {"method": "r²SCAN+rVV10", "program": "dft", "energy_above_hull_meV_per_atom": 68, "magnetic_order": "none"}, "notes_on_the_results": {"notes": ["Every transition is moved up by 0.23 eV, which makes the least direct gap 1.66 eV, as in HSE06. The band gap in HSE06 is 1.34 eV, and without phonons nothing is absorbed between the two.", "The transition across r²SCAN+rVV10's least direct gap, at a point near k = (0, 0.44, 0), is forbidden or nearly so: its Kane energy 2|p|²/m is under 0.01 eV. The first transition at that point whose mean Kane energy is 1 eV or more lies 1.01 eV higher.", "Some polarisation reaches 1 per μm at 1.79 eV, and at 1.99 eV all of them do, a spread of 0.20 eV. By axis, it is first reached at 1.79 eV along a, 1.99 eV along b and 1.83 eV along c.", "Up to 9 eV, the mean ε₂, smoothed, has a peak of 16 at 3.7 eV.", "Light of 589 nm lies above the direct gap, so the index there is the real part of a complex one, which we haven't tested and which can change fast with the wavelength. The mean index rises by 0.5268 from 656 to 486 nm, for an Abbe number of 4.9, which doesn't count, since the crystal absorbs at or near those wavelengths.", "Sunlight (AM1.5G) offers 35.0 mA/cm² above the band gap of 1.34 eV, of which a film 500 nm thick on a mirror, with no reflection at its front, absorbs 18.6. With only the radiative loss of a perfect absorber with that gap, a film's efficiency would be 17.6%. That counts only direct absorption. With so indirect a gap a real film also absorbs with a phonon's help, as silicon does, and could be far more efficient.", "Spin–orbit coupling, which is left out, narrows the least direct gap by 0.37 eV, and may move the onsets by as much. The absorption at 589 nm could then be much stronger. A solar cell's efficiency could be far from this one."]}, "run_times": {"this_property": ["HSE06 single point with band energies (10 atoms, 48 k-points, bands at 2 k-points): 96 s on 16 vCPUs (Intel Xeon).", "r²SCAN+rVV10 single point with independent-particle optics, 2 runs (10 atoms, 60 k-points): 45 s (1 k-point for the optics, 37 empty bands) and 6.5 min (74 empty bands) on 4 vCPUs (Intel Xeon).", "Together these used 55 vCPU-minutes."]}}